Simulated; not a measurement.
{"formula": "Hf1.25Y3.75Ge4", "space_group": "Pnma", "property": "random alloy", "of": {"alloy": "(Hf1-xYx)5Ge4", "x": 0.75}, "method": {"name": "r²SCAN on a special quasirandom cell of 36 atoms, at 0 K and without the entropy of mixing", "program": "The DFT code, and icet 4.0 for the arrangement", "known_error": "We have no test on such alloys, and in our tests on eight alloys of two metals, the mixing energy missed the measured or fitted one by 17 meV per atom on average, and by 48 in Cu–Au."}, "notes": ["Hf could take 3 kinds of site, and which it prefers wasn't sought.", "The formation energy is relative to hcp Y (ferromagnetic in r²SCAN, unlike the real metal; the moments lower that metal by about 40 meV per Y atom), hcp Hf and diamond Ge."], "caution": "Some of these results are doubtful; see the notes after them.", "structure": {"cell": {"a": 7.463, "b": 14.421, "c": 7.631}, "sites": [[{"Hf": 0.25, "Y": 0.75}, "4c", 0.2414, 0.25, 0.0013], [{"Hf": 0.25, "Y": 0.75}, "8d", 0.0675, 0.1104, 0.3294], [{"Hf": 0.25, "Y": 0.75}, "8d", 0.0826, 0.6105, 0.1723], ["Ge", "4c", 0.1118, 0.25, 0.6352], ["Ge", "4c", 0.3709, 0.25, 0.3644], ["Ge", "8d", 0.2442, 0.0435, 0.9998]], "relaxed_in": "r²SCAN", "starting_structure": "one between the relaxed Hf5Ge4 and Y5Ge4, both begun in the structure of Hf5Ge4, which is a calculated one from the Materials Project"}, "values": {"mixing_energy_meV_per_atom": 40.0, "interaction_parameter_eV_per_shared_site": 0.384, "formation_energy_eV_per_atom": -0.897, "net_spin_moment_μB_per_atom": 0.0, "density_g_per_cm3": 6.9, "volume_Å3_per_atom": 22.66, "volume_above_vegards_law_percent": 0.0}, "ground_state": {"method": "r²SCAN", "program": "dft", "energy_above_hull_meV_per_atom": 64}, "notes_on_the_results": {"notes": ["The cell didn't keep the structure that is given, since it was strained by 6%, so its values are those of a distorted form.", "Y5Ge4 relaxes far from this structure, into space group Cmce, and the mixing energy and Vegard's law are taken from that form.", "By a learned potential, Y5Ge4 would distort in this structure and gain 2 meV per atom. Its energy and volume leave that out, while the alloy's cell was free to distort, so the mixing energy may be too low, and the departure from Vegard's law may be the distortion's.", "Among measured and predicted phases the hull is of Y4Ge3 (I-43d), Y2Hf3Ge4 (P2_1/c) and YGe (Cmcm), and lies 24 meV per atom below those end members.", "The mixing energy takes the end members on the cell's own k-points, and would be 40.0 meV per atom with them on their usual meshes. In our tests on small cells of metals, the k-points left errors of up to 4 meV per atom in the mixing energy.", "Neither end member was found to have moments, and the cell was started with parallel spins on Hf. Another cell, which was started without spin, gave a mixing energy of 40.0 meV per atom, at x = 0.75. No other start was tried, so a lower state may exist.", "The cell ended with next to no moment.", "The structure is the supercell's average, in Hf5Ge4's symmetry, and the atoms lie up to 0.47 Å from its sites. A learned potential took the relaxation's first steps, and DFT finished it."]}, "run_times": {"this_property": ["The learned potential PET-MAD, first guess at the structure, which DFT may not use, 2 runs (36 atoms): 13 s each on 4 vCPUs.", "r²SCAN single point, 5 runs (36 atoms): from 55 s (48 k-points, light settings) to 3.6 min (48 k-points, spin-polarised, light settings) on 4 vCPUs, summing to 12 min.", "r²SCAN relaxation (36 atoms, 64 k-points, 6 steps): 3.7 min on 4 vCPUs (Intel Xeon 6975P-C).", "r²SCAN single point with band energies (36 atoms, 64 k-points, bands at 85 k-points): 7.4 min on 4 vCPUs (Intel Xeon Platinum 8488C).", "r²SCAN single point with density of states (36 atoms, 32 k-points, 256-point k-mesh for the density of states): 95 s on 16 vCPUs (AMD EPYC).", "r²SCAN+SOC single point with density of states (36 atoms, 32 k-points, 256-point k-mesh for the density of states): 5.1 min on 16 vCPUs (AMD EPYC).", "r²SCAN single point, 15 runs: from 14 s (36 atoms, 18 k-points, spin-polarised) to 4.0 min (36 atoms, 120 k-points) on 16 vCPUs, summing to 15 min.", "r²SCAN relaxation, 11 runs (36 atoms): from 34 s (48 k-points, 4 steps) to 12 min (48 k-points, spin-polarised, 10 steps) on 16 vCPUs, summing to 36 min.", "r²SCAN single point with band energies (18 atoms, 5×5×5 k-mesh, bands at 122 k-points): 14 s on 16 vCPUs (AMD EPYC).", "The learned potential PET-OMat, relaxations of the shaken end members, with the choice of their supercell (36 atoms): 40 s on 4 vCPUs (AMD EPYC).", "icet and the learned potential PET-OMat, search for a special quasirandom structure, and its relaxation to start DFT from (36 atoms): 67 s on 4 vCPUs (AMD EPYC).", "r²SCAN relaxation, unconverged (36 atoms, 50 k-points, spin-polarised, 6 steps): 20 min on 16 vCPUs (Intel Xeon).", "Together these used 22 vCPU-hours.", "Of these, the runs added for a random alloy's supercell (methods run: a learned potential, r²SCAN) used 21 vCPU-hours.", "A calculation may also rest on runs that weren't added for it.", "Its runs, timed or not, include those on its pure end members."]}}